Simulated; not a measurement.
{"series": "Guests put into the same voids of amorphous Ti₃₈B₂₅N₃₇, in which only the guest changes", "guest": "V", "host": "amorphous Ti₃₈B₂₅N₃₇", "what": "One extra V atom, put in turn into each cell's roomiest void and the roomiest that lies 4.5 Å or more from that, and the lowest way that was found out of the place in which it comes to rest. That can be the site of a host atom, which it has pushed away. These are single hops, often uphill or with neighbours moving too, and not a path across the film.", "method": "Plane-wave PAW DFT in our DFT code, in neutral cells at the host's own lattice, with a Gaussian smearing of 0.1 eV and no vibrational terms. r²SCAN relaxed the atoms to about 0.025 eV/Å, and ran climbing-image elastic bands to 0.06, at the one k-point (¼, ¼, ¼) and without the program's default test that a top has only one unstable direction. Its energies are single points with a search for lower electronic states, on a shifted 2×2×2 mesh, with a smooth cutoff centred on 510 eV, and are extrapolated to no smearing. PBEsol and RPBE have the same structures, scaled to the host's volume in that functional, with no relaxation or search of their own, so a very low barrier can come out negative. They start from r²SCAN's state, or for a foreign guest from V to Ni afresh, with a moment on it.", "search": "The learned potential PET-MAD-S 1.6 let the guest fall, up to six times, to any lower state that it found within 2 Å or behind a barrier under 0.3 eV. It then pulled it in up to 16 directions until it rested in a well 2 Å or more away, and relaxed up to six of those paths. r²SCAN ran up to four of the lowest. From r²SCAN's start, another learned potential then made bands to up to 32 points around the guest, and r²SCAN ran up to three of the lowest. Where r²SCAN met a lower start, both searches proposed again from there, for up to six rounds in all. r²SCAN's lowest band from the last start that moves the guest 1.8 Å or more is given, with any that ends in a well preferred. In 2 of the voids a like guest's result pointed to a much lower path or site, so its path, or its whole structure with this guest in its place, was tried too, with more rounds from any lower start. ", "definitions": "The solution energy is the cell's with the guest, less the host's and that of an atom of the guest's element. Where the host relaxed to a lower state once the guest was taken out, that state is the reference (host_settled_by_eV). The barrier is the path's top over its start, and the top over the element is the sum of those two. Any settling of the glass along the path counts in its top and end. An element's reference is its crystal, relaxed in each functional: body-centred cubic V. A rate is (kT/h) exp(−barrier/kT), with that prefactor assumed, for a guest that is already at the start. It ignores the hop back, and so is no rate of diffusion. Neighbours lie within 0.45 Å of the sum of the two covalent radii. Charges and volumes are Bader's, and are null where the program warned of unstable basins at or beside the guest, and for Be, whose charges proved erratic. Moments are Hirshfeld's, and in a host that is otherwise no magnet a small one on the cell alone may be an artefact. atoms_near lists those within 3.6 Å of the guest, by their x, y and z from it in Å. band is at the one k-point, and gives each image's distance of the guest from its start in Å, and its energy in eV. Of the other bands, an unfinished one was usually stopped as too high, so its top is no saddle, and one to no well ends under 0.05 eV below its top. band's_warnings are the program's own codes. estimated_change_at_a_relaxed_volume_eV comes from the pressures and the bulk modulus, and isn't included in any value.", "lab_check": "This missed its check. It rests on three loose measurements of Cu's activation energy, with a mark of 25% on average. The last probably includes the energy of solution, and our mean top over the element is 58% under it. We found no value that we could use for amorphous Ta–N, Ta–Si–N, Ti–Si–N, W–N or a carbide. In 32 scored cases in metallic glasses the same barrier was on average 53% off, and too low in all. So these single hops' barriers and rates shouldn't be taken for those of long-range diffusion. No solution energy was checked.", "known_errors": "Sites differ, so in nitrides and carbides a case's mean solution energy has a standard error of about 0.24 eV (34% of its typical size), and its mean barrier one of 0.23 eV (18%). In other hosts those are 0.16 eV (26%) and 0.18 eV (16%). A missed path leaves a barrier too high, and a missed site leaves a solution energy too high and usually its barrier too low. A settling of the glass that no run exposed counts as binding, and leaves a solution energy too low. The later rounds of the search lowered the first round's top by over 0.1 eV in 161 of 791 voids. In 5% of hops the motion across the top is chiefly the host's, so the barrier of the guest's own step may differ. In 15 cases, a search twice as hard from another seed moved 90 solution energies by a mean of 0.24 eV (31% of their mean size): 22 down and 14 up by over 0.1 eV, and at worst by 2.0. It moved 88 barriers by a mean of 0.29 eV (22% of their mean size): 22 down and 24 up by over 0.1 eV, and at worst by 2.5. It moved those 15 cases' mean barriers by a mean of 0.16 eV (12% of their mean size). Going from the one k-point to the mesh moved 1309 barriers of voids and vacancies by a mean of 0.05 eV (5% of their mean size), and a 3×3×3 mesh then moved 16 voids' barriers by a mean of 0.02 eV (1% of their mean size). VASP's r²SCAN, on the same structures, differed from 23 barriers by a mean of 0.005 eV (0.5% of their mean size). The test of a top's order left 13 voids' barriers unchanged, 12 of them in metallic glasses. Three more, in trial cells of nitrides, gave no comparison, as the repeat found a lower start. No larger cell was tried.", "the_host": {"cells": "3 periodic cells with no surface, chosen from four or five for a low energy and no strong Bragg peak, though so small a cell can be partly ordered or demixed. Learned potentials quenched them from the melt (NEP89, under 1 GPa, at about 7 and 8 K/ps; PET-MAD-S 1.6 at about 300 K/ps), with springs to keep hot anions from pairing. The learned PET-MAD-S 1.6 annealed each briefly and kept whichever of 400 or more local disturbances, swaps of unlike atoms among them, lowered it, and r²SCAN relaxed it to about zero stress. Such a glass can still settle further, and a deposited film can be more porous, less pure or crystalline.", "atoms_in_a_cell": {"B": 30, "N": 45, "Ti": 45}, "in_r²SCAN_without_spin": {"density_g_cm3": 4.27, "one_cell's_rough_bulk_modulus_GPa": 180, "states_at_the_Fermi_level_per_eV_and_atom": 0.31, "mean_Bader_charges_e": {"B": 0.27, "N": -1.88, "Ti": 1.7}}}, "over_the_voids": {"solution_energy_eV": {"count": 6, "mean": {"r²SCAN": -0.83, "PBEsol": -1.14, "RPBE": -0.59}, "r²SCAN's_range": [-1.89, 0.45], "r²SCAN's_standard_error": 0.31, "methods'_agreement_beyond_0.05_eV": {"on_each_member's_sign": {"agree": 6, "disagree": 0}, "on_each_pair's_order": {"agree": 15, "disagree": 0}}}, "barrier_eV": {"count": 6, "mean": {"r²SCAN": 2.03, "PBEsol": 2.14, "RPBE": 1.88}, "r²SCAN's_range": [1.04, 3.54], "r²SCAN's_standard_error": 0.36, "methods'_agreement_beyond_0.05_eV": {"on_each_member's_sign": {"agree": 6, "disagree": 0}, "on_each_pair's_order": {"agree": 14, "disagree": 0, "too_close_to_tell": 1}}}, "top_over_the_element_eV": {"count": 6, "mean": {"r²SCAN": 1.2, "PBEsol": 1.0, "RPBE": 1.29}, "r²SCAN's_range": [0.63, 1.65], "r²SCAN's_standard_error": 0.17, "methods'_agreement_beyond_0.05_eV": {"on_each_member's_sign": {"agree": 6, "disagree": 0}, "on_each_pair's_order": {"agree": 11, "disagree": 1, "too_close_to_tell": 3}}}}, "voids": [{"cell": 1, "solution_energy_eV": {"r²SCAN": -0.63, "PBEsol": -1.07, "RPBE": -0.39}, "barrier_eV": {"r²SCAN": 2.12, "PBEsol": 2.29, "RPBE": 1.87}, "top_over_the_element_eV": {"r²SCAN": 1.49, "PBEsol": 1.22, "RPBE": 1.48}, "end_over_start_eV": {"r²SCAN": 0.88, "PBEsol": 1.24, "RPBE": 0.67}, "log10_of_the_hop's_rate_per_s": {"100 °C": {"r²SCAN": -15.7, "PBEsol": -18.0, "RPBE": -12.4, "spread": 5.6}, "400 °C": {"r²SCAN": -2.7, "PBEsol": -4.0, "RPBE": -0.9, "spread": 3.1}}, "in_r²SCAN": {"start's_distance_from_the_void_Å": 1.0, "at_the_start": {"neighbours": {"B": {"count": 2, "shortest_Å": 2.16, "mean_Å": 2.24}, "N": {"count": 4, "shortest_Å": 2.01, "mean_Å": 2.11}, "Ti": {"count": 8, "shortest_Å": 2.62, "mean_Å": 2.96}}, "charge_e": 1.22, "volume_Å³": 10.5, "moment_μB": 1.1, "cell's_moment_μB": 1.0, "moment's_size_in_each_method_μB": {"r²SCAN": 1.1, "PBEsol": 0.0, "RPBE": 0.5}, "atoms_near": "N -0.90 -1.77 -0.33; N 1.17 1.76 -0.10; N -1.81 0.90 -0.67; B -0.90 -1.59 1.14; N 1.75 -1.26 0.44; B -0.98 -0.05 2.12; Ti -0.53 2.25 -1.23; Ti 2.59 0.51 0.41; Ti -2.65 -0.43 0.43; Ti 1.11 -1.05 2.33; Ti 0.64 2.11 1.98; Ti 0.66 -3.07 0.42; Ti -0.43 -2.35 -2.22; N 2.06 0.67 2.45; N 1.25 -1.34 -2.93; Ti 0.09 0.25 -3.50; B 1.54 3.09 -0.65; N -1.52 -0.97 -3.05"}, "host_atoms_displaced_over_1_Å_at_the_start": {}, "rise_in_the_cell's_pressure_on_insertion_GPa": 0.16, "estimated_change_at_a_relaxed_volume_eV": {"solution_energy": 0.0, "barrier": -0.05}, "at_the_top": {"neighbours": {"B": {"count": 4, "shortest_Å": 2.12, "mean_Å": 2.39}, "N": {"count": 3, "shortest_Å": 1.96, "mean_Å": 2.23}, "Ti": {"count": 7, "shortest_Å": 2.4, "mean_Å": 2.95}}, "charge_e": 0.86, "volume_Å³": 11.1, "moment_μB": 1.2, "cell's_moment_μB": 2.1, "moment's_size_in_each_method_μB": {"r²SCAN": 1.2, "PBEsol": 0.2, "RPBE": 0.6}, "atoms_near": "N -0.94 -0.38 -1.67; B -0.15 -1.65 1.31; B -1.72 0.17 1.46; N 1.97 0.52 -1.01; B -0.18 -0.02 2.37; Ti 1.90 1.09 1.00; N -1.90 1.41 0.69; Ti 0.36 0.98 -2.29; Ti -1.73 -1.83 -0.58; B 0.17 -2.79 0.09; Ti -0.62 2.99 -0.11; Ti -2.47 1.15 -1.54; N 2.98 -0.60 1.43; N -0.92 2.47 -2.11; N 0.15 -3.11 -1.30; B 0.82 1.27 3.05; Ti 2.08 -2.35 1.35; B 2.44 1.79 -1.62; B 0.04 -1.67 3.01; Ti 3.35 -0.84 -0.66"}, "moving_most_across_the_top": "the guest", "at_the_end": {"neighbours": {"B": {"count": 3, "shortest_Å": 2.1, "mean_Å": 2.21}, "N": {"count": 2, "shortest_Å": 1.97, "mean_Å": 1.97}, "Ti": {"count": 8, "shortest_Å": 2.52, "mean_Å": 2.9}}, "charge_e": 0.64, "volume_Å³": 11.9, "moment_μB": 0.0}, "jump_Å": 2.64, "neighbours_left_behind": 9, "other_atoms_that_moved_over_1_Å": [], "band": [[0.0, 0.0], [0.5, 1.17], [1.3, 1.84], [1.9, 2.12], [2.3, 1.78], [2.5, 1.11], [2.6, 0.95]], "other_bands'_tops_eV": ["2.12", "2.14", "2.14", "2.20", "2.20"], "moved_with_spin": true, "rise_in_the_cell's_pressure_from_start_to_top_GPa": 1.41}}, {"cell": 1, "solution_energy_eV": {"r²SCAN": -0.75, "PBEsol": -1.19, "RPBE": -0.58}, "barrier_eV": {"r²SCAN": 1.38, "PBEsol": 1.71, "RPBE": 1.56}, "top_over_the_element_eV": {"r²SCAN": 0.63, "PBEsol": 0.52, "RPBE": 0.98}, "end_over_start_eV": {"r²SCAN": 0.66, "PBEsol": 0.72, "RPBE": 0.69}, "log10_of_the_hop's_rate_per_s": {"100 °C": {"r²SCAN": -5.8, "PBEsol": -10.2, "RPBE": -8.2, "spread": 4.4}, "400 °C": {"r²SCAN": 2.8, "PBEsol": 0.4, "RPBE": 1.5, "spread": 2.4}}, "in_r²SCAN": {"start's_distance_from_the_void_Å": 0.6, "at_the_start": {"neighbours": {"B": {"count": 3, "shortest_Å": 2.21, "mean_Å": 2.25}, "N": {"count": 3, "shortest_Å": 2.01, "mean_Å": 2.11}, "Ti": {"count": 8, "shortest_Å": 2.64, "mean_Å": 2.93}}, "charge_e": 1.07, "volume_Å³": 11.1, "moment_μB": 0.1, "cell's_moment_μB": 0.1, "atoms_near": "N 0.42 0.50 1.91; N 1.45 -1.47 -0.17; B 0.38 0.12 -2.17; B 0.66 -1.57 -1.44; N -2.06 -0.85 0.28; B 1.33 1.39 -1.30; Ti -1.60 -1.22 -1.71; Ti 1.73 -1.10 1.73; Ti -0.87 2.24 -1.61; Ti 2.09 1.69 1.21; Ti -1.12 -0.87 2.61; Ti -0.69 2.17 1.97; Ti -0.19 -3.04 0.24; N 0.04 -2.33 2.16; Ti 3.09 -0.20 -0.85; B -1.08 0.41 -3.14; B 0.60 -1.41 -3.12; B -3.23 -0.75 1.16"}, "host_atoms_displaced_over_1_Å_at_the_start": {}, "rise_in_the_cell's_pressure_on_insertion_GPa": -0.09, "estimated_change_at_a_relaxed_volume_eV": {"solution_energy": 0.0, "barrier": 0.0}, "at_the_top": {"neighbours": {"B": {"count": 3, "shortest_Å": 2.51, "mean_Å": 2.58}, "N": {"count": 4, "shortest_Å": 1.97, "mean_Å": 2.2}, "Ti": {"count": 4, "shortest_Å": 2.47, "mean_Å": 2.71}}, "charge_e": 1.22, "volume_Å³": 11.1, "moment_μB": 1.7, "cell's_moment_μB": 2.1, "moment's_size_in_each_method_μB": {"r²SCAN": 1.7, "PBEsol": 1.0, "RPBE": 1.3}, "atoms_near": "N -0.92 -1.74 -0.14; N 1.76 -0.22 1.36; N -0.08 2.27 -0.04; N -0.88 0.40 2.11; Ti 0.80 1.52 1.77; B 1.49 -0.46 -1.97; B -1.39 2.02 -0.62; B -2.03 -1.59 0.80; Ti 0.54 1.52 -2.17; Ti 0.21 -1.76 2.20; N -2.50 1.38 0.07; Ti -0.20 -1.99 -2.05; B -1.75 -0.75 2.48; B 2.78 0.71 -1.72; B 2.04 -2.11 -1.89"}, "moving_most_across_the_top": "the guest", "at_the_end": {"neighbours": {"B": {"count": 3, "shortest_Å": 2.18, "mean_Å": 2.35}, "N": {"count": 4, "shortest_Å": 1.91, "mean_Å": 2.06}, "Ti": {"count": 6, "shortest_Å": 2.57, "mean_Å": 2.97}}, "charge_e": 1.09, "volume_Å³": 12.1, "moment_μB": 0.7, "cell's_moment_μB": 0.7, "moment's_size_in_each_method_μB": {"r²SCAN": 0.7, "PBEsol": 0.0, "RPBE": 0.0}}, "jump_Å": 2.54, "neighbours_left_behind": 9, "other_atoms_that_moved_over_1_Å": [], "band": [[0.0, 0.0], [0.0, 0.36], [0.1, 0.59], [0.2, 0.39], [0.5, 0.52], [0.8, 0.77], [1.2, 1.23], [1.7, 1.38], [2.1, 1.17], [2.4, 0.82], [2.5, 0.67]], "band's_warnings": ["neb_electronic_states"], "other_bands'_tops_eV": ["1.38", "1.38", "2.03 (unfinished)"], "moved_with_spin": true, "rise_in_the_cell's_pressure_from_start_to_top_GPa": 0.29}}, {"cell": 2, "solution_energy_eV": {"r²SCAN": 0.45, "PBEsol": 0.33, "RPBE": 0.76}, "barrier_eV": {"r²SCAN": 1.04, "PBEsol": 1.17, "RPBE": 0.8}, "top_over_the_element_eV": {"r²SCAN": 1.49, "PBEsol": 1.5, "RPBE": 1.56}, "end_over_start_eV": {"r²SCAN": -0.07, "PBEsol": -0.31, "RPBE": -0.19}, "log10_of_the_hop's_rate_per_s": {"100 °C": {"r²SCAN": -1.2, "PBEsol": -2.9, "RPBE": 2.1, "spread": 5.0}, "400 °C": {"r²SCAN": 5.4, "PBEsol": 4.4, "RPBE": 7.2, "spread": 2.8}}, "in_r²SCAN": {"start's_distance_from_the_void_Å": 0.2, "at_the_start": {"neighbours": {"B": {"count": 1, "shortest_Å": 2.67, "mean_Å": 2.67}, "N": {"count": 5, "shortest_Å": 2.11, "mean_Å": 2.21}, "Ti": {"count": 10, "shortest_Å": 2.69, "mean_Å": 3.02}}, "charge_e": 1.16, "volume_Å³": 10.5, "moment_μB": 1.9, "cell's_moment_μB": 2.3, "moment's_size_in_each_method_μB": {"r²SCAN": 1.9, "PBEsol": 0.6, "RPBE": 1.2}, "atoms_near": "N -1.22 0.63 -1.60; N 0.78 -2.00 0.02; N 1.47 0.24 1.56; N -1.89 -0.65 1.10; N 1.63 0.65 -1.52; B -1.10 -0.68 -2.33; Ti 1.85 -1.31 -1.45; Ti -0.77 -2.30 1.17; Ti -0.59 2.54 -0.77; Ti 0.62 2.05 1.85; B -1.47 -0.33 2.50; Ti 2.76 1.10 0.18; N 0.15 -1.40 -2.63; Ti -2.83 -0.83 -0.72; Ti 2.22 -1.66 1.34; N -0.97 1.02 2.75; N 1.24 2.83 0.23; Ti -2.73 1.19 1.25; Ti 0.54 0.83 -3.19; Ti 0.71 -0.20 3.48; N 3.48 -0.85 -0.06"}, "host_atoms_displaced_over_1_Å_at_the_start": {}, "rise_in_the_cell's_pressure_on_insertion_GPa": 1.1, "estimated_change_at_a_relaxed_volume_eV": {"solution_energy": -0.03, "barrier": -0.08}, "at_the_top": {"neighbours": {"N": {"count": 5, "shortest_Å": 1.93, "mean_Å": 2.16}, "Ti": {"count": 7, "shortest_Å": 2.52, "mean_Å": 2.9}}, "charge_e": 1.36, "volume_Å³": 10.6, "moment_μB": 1.8, "cell's_moment_μB": 2.9, "moment's_size_in_each_method_μB": {"r²SCAN": 1.8, "PBEsol": 1.2, "RPBE": 1.5}, "atoms_near": "N 0.17 -0.25 1.90; N 0.84 -0.25 -1.85; N -0.21 2.07 0.08; N -0.63 -2.11 0.25; Ti 0.33 -2.08 -1.38; N 2.14 -1.33 0.19; Ti -0.72 1.57 1.95; Ti 0.92 -2.10 1.49; B 1.72 0.80 -2.25; Ti -2.05 1.96 -0.87; N -2.52 0.11 -1.58; Ti 1.75 2.40 0.34; Ti -0.76 0.24 -3.09; Ti 1.84 0.46 2.70; N 2.51 1.71 -1.39; B -0.15 3.28 -0.86; N -1.21 -1.94 -2.58; Ti -2.16 -2.58 1.27"}, "moving_most_across_the_top": "the guest", "at_the_end": {"neighbours": {"B": {"count": 1, "shortest_Å": 2.29, "mean_Å": 2.29}, "N": {"count": 5, "shortest_Å": 1.92, "mean_Å": 2.16}, "Ti": {"count": 10, "shortest_Å": 2.68, "mean_Å": 2.96}}, "charge_e": 1.04, "volume_Å³": 11.4, "moment_μB": 0.0}, "jump_Å": 3.26, "neighbours_left_behind": 10, "other_atoms_that_moved_over_1_Å": ["Ti 1.7", "N 1.4", "N 1.2", "Ti 1.2", "N 1.1"], "band": [[0.0, 0.0], [0.1, 0.6], [0.2, 0.5], [0.7, 0.49], [1.4], [2.2, -0.13], [2.2, -0.28], [2.7, 0.03], [2.7, 0.29], [2.9, 0.17], [3.3, -0.12]], "band's_warnings": ["neb_electronic_states", "neb_end_point"], "other_bands'_tops_eV": ["0.91", "1.85", "2.19", "2.06 (unfinished)", "2.09 (unfinished)", "2.15 (unfinished)", "2.19 (unfinished)", "2.30 (unfinished)"], "moved_with_spin": true, "rise_in_the_cell's_pressure_from_start_to_top_GPa": 1.14}}, {"cell": 2, "solution_energy_eV": {"r²SCAN": -1.02, "PBEsol": -1.28, "RPBE": -0.72}, "barrier_eV": {"r²SCAN": 1.82, "PBEsol": 2.01, "RPBE": 1.77}, "top_over_the_element_eV": {"r²SCAN": 0.8, "PBEsol": 0.73, "RPBE": 1.05}, "end_over_start_eV": {"r²SCAN": 0.63, "PBEsol": 0.55, "RPBE": 0.43}, "log10_of_the_hop's_rate_per_s": {"100 °C": {"r²SCAN": -11.7, "PBEsol": -14.2, "RPBE": -11.0, "spread": 3.2}, "400 °C": {"r²SCAN": -0.5, "PBEsol": -1.9, "RPBE": -0.1, "spread": 1.8}}, "in_r²SCAN": {"start's_distance_from_the_void_Å": 0.2, "at_the_start": {"neighbours": {"B": {"count": 2, "shortest_Å": 2.21, "mean_Å": 2.36}, "N": {"count": 5, "shortest_Å": 2.09, "mean_Å": 2.14}, "Ti": {"count": 7, "shortest_Å": 2.52, "mean_Å": 2.96}}, "charge_e": 1.32, "volume_Å³": 9.4, "moment_μB": 1.4, "cell's_moment_μB": 1.4, "moment's_size_in_each_method_μB": {"r²SCAN": 1.3, "PBEsol": 0.2, "RPBE": 0.7}, "atoms_near": "N 1.29 -0.93 1.36; N 1.81 0.53 -0.94; N -1.52 0.67 -1.31; N -1.58 -0.01 1.41; B -1.10 -0.67 -1.79; N 0.82 1.93 0.92; B 2.09 1.39 0.22; Ti 0.20 0.34 2.49; Ti 1.43 -0.81 -2.26; Ti -0.82 2.54 -0.85; Ti -2.69 -0.93 -0.08; Ti 1.21 -2.65 0.49; B -1.01 -2.91 0.64; B -1.75 -1.08 2.44; Ti -0.88 -2.82 -1.61; N 1.24 -2.78 -1.65; Ti 3.40 -0.65 -0.10; B -0.84 -2.56 2.27; N 3.21 0.92 1.17"}, "host_atoms_displaced_over_1_Å_at_the_start": {}, "rise_in_the_cell's_pressure_on_insertion_GPa": 0.68, "estimated_change_at_a_relaxed_volume_eV": {"solution_energy": -0.01, "barrier": -0.02}, "at_the_top": {"neighbours": {"B": {"count": 2, "shortest_Å": 2.26, "mean_Å": 2.34}, "N": {"count": 3, "shortest_Å": 1.9, "mean_Å": 2.15}, "Ti": {"count": 7, "shortest_Å": 2.6, "mean_Å": 2.99}}, "charge_e": 1.34, "volume_Å³": 10.4, "moment_μB": 1.7, "cell's_moment_μB": 2.1, "moment's_size_in_each_method_μB": {"r²SCAN": 1.7, "PBEsol": 1.1, "RPBE": 1.4}, "atoms_near": "N 0.94 0.39 1.61; N 0.68 -1.31 -1.68; B -1.52 -1.60 0.51; N 1.24 1.80 -0.75; B -1.50 0.76 -1.75; Ti 0.98 0.70 -2.30; Ti -1.45 -1.49 -1.72; N -1.99 1.39 1.39; B -1.60 -1.15 2.13; Ti 0.42 -1.10 2.73; Ti 2.92 0.73 -0.03; Ti -0.33 1.86 2.40; Ti -3.02 0.48 -0.11; B 1.57 2.75 0.31; N -2.05 2.06 -1.34; B -2.33 0.35 2.41; Ti 2.58 -1.77 -1.60; B -1.12 0.16 -3.37; B -3.04 -1.89 -0.12; N 1.46 -2.64 1.94"}, "moving_most_across_the_top": "the guest", "at_the_end": {"neighbours": {"B": {"count": 4, "shortest_Å": 2.15, "mean_Å": 2.49}, "N": {"count": 3, "shortest_Å": 2.02, "mean_Å": 2.06}, "Ti": {"count": 7, "shortest_Å": 2.72, "mean_Å": 3.0}}, "charge_e": 1.33, "volume_Å³": 9.9, "moment_μB": 0.7, "cell's_moment_μB": 0.9, "moment's_size_in_each_method_μB": {"r²SCAN": 0.6, "PBEsol": 0.0, "RPBE": 0.0}}, "jump_Å": 2.95, "neighbours_left_behind": 9, "other_atoms_that_moved_over_1_Å": ["Ti 2.5"], "band": [[0.0, 0.0], [0.0, 0.08], [0.2, 0.56], [0.3, 1.73], [0.4, 1.46], [0.5, 1.25], [0.6, 1.35], [1.1, 1.61], [1.5, 1.77], [2.4, 1.34], [3.0, 0.55]], "other_bands'_tops_eV": ["1.86", "3.03 (unfinished)", "3.17 (unfinished)", "3.22 (unfinished)", "3.77 (unfinished)"], "moved_with_spin": true, "rise_in_the_cell's_pressure_from_start_to_top_GPa": 0.49}}, {"cell": 3, "solution_energy_eV": {"r²SCAN": -1.89, "PBEsol": -2.14, "RPBE": -1.81}, "barrier_eV": {"r²SCAN": 3.54, "PBEsol": 3.39, "RPBE": 3.4}, "top_over_the_element_eV": {"r²SCAN": 1.65, "PBEsol": 1.25, "RPBE": 1.59}, "end_over_start_eV": {"r²SCAN": 2.85, "PBEsol": 2.71, "RPBE": 2.78}, "log10_of_the_hop's_rate_per_s": {"100 °C": {"r²SCAN": -34.9, "PBEsol": -32.8, "RPBE": -33.0, "spread": 2.1}, "400 °C": {"r²SCAN": -13.4, "PBEsol": -12.2, "RPBE": -12.3, "spread": 1.2}}, "in_r²SCAN": {"start's_distance_from_the_void_Å": 0.1, "at_the_start": {"neighbours": {"B": {"count": 4, "shortest_Å": 2.03, "mean_Å": 2.19}, "N": {"count": 3, "shortest_Å": 1.85, "mean_Å": 1.97}, "Ti": {"count": 7, "shortest_Å": 2.8, "mean_Å": 2.87}}, "charge_e": 1.34, "volume_Å³": 8.4, "moment_μB": 0.0, "cell's_moment_μB": 0.6, "atoms_near": "N 1.17 -1.32 -0.58; N 0.41 1.74 -0.80; B 0.73 0.22 1.89; N -2.05 0.49 0.18; B -0.50 -1.09 1.83; B -1.94 -0.89 0.79; B -0.08 1.03 -2.03; Ti -2.10 -0.10 -1.85; Ti -0.61 -2.75 0.02; Ti -1.39 2.44 -0.22; Ti 1.75 -1.78 1.32; Ti 0.52 -1.24 -2.52; Ti 2.13 2.04 0.26; Ti -1.63 1.01 2.29; N -1.28 -2.00 -1.89; N -0.48 2.56 1.71; N 1.90 0.05 2.66; B 2.07 -2.35 -1.04; N 2.69 1.39 -1.57; N -2.80 -2.12 0.52"}, "host_atoms_displaced_over_1_Å_at_the_start": {"N": 1}, "rise_in_the_cell's_pressure_on_insertion_GPa": 1.76, "estimated_change_at_a_relaxed_volume_eV": {"solution_energy": -0.07, "barrier": -0.02}, "at_the_top": {"neighbours": {"B": {"count": 3, "shortest_Å": 2.06, "mean_Å": 2.33}, "N": {"count": 3, "shortest_Å": 1.91, "mean_Å": 1.97}, "Ti": {"count": 7, "shortest_Å": 2.34, "mean_Å": 2.82}}, "charge_e": 1.07, "volume_Å³": 10.1, "moment_μB": 0.0, "atoms_near": "N 0.22 1.89 0.15; N -0.41 -0.41 -1.90; N -1.68 -0.67 0.87; B -0.83 -1.85 0.38; B -0.14 -1.76 -1.25; Ti 1.85 0.91 1.10; Ti -0.27 1.65 -1.89; Ti -2.27 -0.52 -1.02; B 2.63 -0.58 -0.58; N 2.54 -0.94 0.83; Ti 1.34 -2.61 0.50; Ti -0.99 -1.00 2.70; Ti 1.36 -0.53 -2.75; Ti -0.48 2.58 1.85; B -2.73 1.83 -0.55; N -2.18 2.53 0.62; B -0.80 -3.18 1.37"}, "moving_most_across_the_top": "the guest", "at_the_end": {"neighbours": {"B": {"count": 3, "shortest_Å": 2.06, "mean_Å": 2.2}, "N": {"count": 4, "shortest_Å": 1.97, "mean_Å": 2.02}, "Ti": {"count": 7, "shortest_Å": 2.37, "mean_Å": 2.85}}, "charge_e": 1.27, "volume_Å³": 8.8, "moment_μB": 0.0}, "jump_Å": 3.53, "neighbours_left_behind": 10, "other_atoms_that_moved_over_1_Å": [], "band": [[0.0, 0.0], [0.1, 0.19], [0.6, 1.34], [1.2, 1.74], [1.5, 2.06], [1.9, 2.75], [2.3, 2.95], [2.8, 3.53], [3.2, 3.57], [3.6, 2.95], [3.5, 2.89]], "other_bands'_tops_eV": ["3.80 (unfinished)", "4.07 (unfinished)", "4.34 (unfinished)", "4.47 (unfinished)"], "moved_with_spin": false, "rise_in_the_cell's_pressure_from_start_to_top_GPa": 0.2}}, {"cell": 3, "took_the_site_of_a_host_atom": "B", "doubts": ["Some of these results are doubtful; see the notes after them."], "solution_energy_eV": {"PBEsol": -1.5, "RPBE": -0.82}, "barrier_eV": {"r²SCAN": 2.26, "PBEsol": 2.28, "RPBE": 1.91}, "top_over_the_element_eV": {"PBEsol": 0.78, "RPBE": 1.09}, "end_over_start_eV": {"r²SCAN": 2.1, "PBEsol": 2.06, "RPBE": 1.77}, "log10_of_the_hop's_rate_per_s": {"100 °C": {"r²SCAN": -17.6, "PBEsol": -17.9, "RPBE": -12.9, "spread": 5.0}, "400 °C": {"r²SCAN": -3.8, "PBEsol": -3.9, "RPBE": -1.1, "spread": 2.8}}, "host_settled_by_eV": {"r²SCAN": 0.51}, "in_r²SCAN": {"start's_distance_from_the_void_Å": 3.0, "at_the_start": {"neighbours": {"B": {"count": 3, "shortest_Å": 2.33, "mean_Å": 2.43}, "N": {"count": 4, "shortest_Å": 1.97, "mean_Å": 2.18}, "Ti": {"count": 5, "shortest_Å": 2.67, "mean_Å": 2.84}}, "charge_e": 1.25, "volume_Å³": 10.4, "moment_μB": 0.9, "cell's_moment_μB": 0.9, "moment's_size_in_each_method_μB": {"r²SCAN": 0.9, "PBEsol": 0.0, "RPBE": 0.0}, "atoms_near": "N -0.97 -1.02 -1.37; N 0.18 0.28 2.15; N -2.18 0.37 0.54; N 2.25 0.31 0.29; B -0.06 1.95 -1.28; B 0.41 -1.14 -2.00; B 0.29 1.77 1.90; Ti 2.00 0.58 -1.68; Ti -1.54 -0.92 2.15; Ti -1.61 2.32 0.46; Ti 2.03 -0.90 1.86; B 2.33 1.77 0.39; Ti -2.35 0.50 -1.73; N 1.66 -2.43 0.95; B -3.00 -0.80 0.41; N 0.86 -0.17 -3.09; N 1.61 2.40 1.49; N -0.16 3.34 -0.74; N -0.70 -3.45 0.18"}, "host_atoms_displaced_over_1_Å_at_the_start": {"B": 2, "N": 2, "Ti": 2}, "rise_in_the_cell's_pressure_on_insertion_GPa": 0.04, "estimated_change_at_a_relaxed_volume_eV": {"solution_energy": 0.0, "barrier": -0.01}, "at_the_top": {"neighbours": {"B": {"count": 2, "shortest_Å": 2.3, "mean_Å": 2.34}, "N": {"count": 4, "shortest_Å": 1.95, "mean_Å": 2.06}, "Ti": {"count": 6, "shortest_Å": 2.47, "mean_Å": 2.83}}, "charge_e": 1.07, "volume_Å³": 10.9, "moment_μB": 0.1, "cell's_moment_μB": 0.4, "atoms_near": "N -0.80 0.83 -1.57; N 1.91 -0.28 0.60; N -1.35 -1.50 -0.08; N -0.53 -0.63 2.11; B -1.69 -0.91 1.27; B 0.61 0.70 -2.19; Ti 1.75 -1.27 -1.21; Ti -1.19 1.40 1.81; Ti 1.11 -1.91 1.64; Ti -2.60 -0.31 -1.01; Ti 2.18 1.29 1.60; N 0.73 -0.65 -2.92; N 0.51 2.55 2.03; B -2.91 1.60 0.13; Ti -0.60 -3.26 -0.51; N -2.06 2.71 0.38"}, "moving_most_across_the_top": "N, 2.0 Å from the guest", "at_the_end": {"neighbours": {"B": {"count": 2, "shortest_Å": 2.27, "mean_Å": 2.34}, "N": {"count": 4, "shortest_Å": 1.96, "mean_Å": 2.07}, "Ti": {"count": 6, "shortest_Å": 2.47, "mean_Å": 2.81}}, "charge_e": 1.01, "volume_Å³": 11.3, "moment_μB": 0.2, "cell's_moment_μB": 0.6}, "jump_Å": 2.25, "neighbours_left_behind": 8, "other_atoms_that_moved_over_1_Å": ["N 1.1"], "band": [[0.0, 0.0], [0.2, 0.14], [0.7, 0.26], [1.2, 0.74], [1.6, 0.72], [1.7, 0.89], [1.9, 1.66], [2.1, 2.12], [2.2, 1.96]], "other_bands'_tops_eV": ["2.54 (unfinished)", "2.64 (unfinished)", "2.65 (unfinished)", "3.02 (unfinished)", "3.19 (unfinished)", "3.60 (unfinished)"], "moved_with_spin": true, "rise_in_the_cell's_pressure_from_start_to_top_GPa": 1.82}, "notes_on_the_results": {"doubts": ["The host settled by 0.5 eV around this guest, so its cell is no longer quite the one that other guests met."]}}], "run_times": ["a search for paths on the learned potential PET-MAD-S 1.6 (121 atoms): 6,853 s on 16 vCPUs (AMD EPYC).", "r²SCAN relaxations and elastic bands in our DFT code, for a guest in a void, 20 runs (121 atoms): 55 to 391 s each on one H100.", "searches for saddles and their ends with a learned potential, and not DFT, 8 runs (121 atoms): 46 to 266 s each on one shared H100.", "searches for lower electronic states, and single points in r²SCAN, PBEsol and RPBE, in our DFT code, 8 runs (120 to 121 atoms): 27 to 111 s each on one H100.", "a search for paths on the learned potential PET-MAD-S 1.6, 3 runs (121 atoms): 1,453 to 1,794 s each on 4 vCPUs (Intel Xeon).", "r²SCAN relaxation of an element's crystal in our DFT code (1 atoms): 10 s on 8 vCPUs (AMD EPYC).", "PBEsol relaxation of an element's crystal in our DFT code (1 atoms): 8 s on 8 vCPUs (AMD EPYC).", "RPBE relaxation of an element's crystal in our DFT code (1 atoms): 8 s on 8 vCPUs (AMD EPYC).", "searches for lower electronic states, and single points in r²SCAN, PBEsol and RPBE, in our DFT code, 2 runs (120 atoms): 26 to 29 s each on one H200."]}